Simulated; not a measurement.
{"formula": "ZnIn2S4", "space_group": "Fd-3m", "property": "lattice thermal conductivity", "of": {"temperature_K": 300}, "method": {"name": "the phonons' Boltzmann equation with three-phonon, four-phonon and isotope scattering, and wave-like tunnelling between branches, on forces from r²SCAN", "program": "The DFT code, phono3py 4.13 and FourPhonon 1.3, with our own scripts for the force constants", "known_error": "In our test of r²SCAN near 300 K on 44 crystals that are bonded in three dimensions, it lay typically 13% above single crystals' measured values and 50% above polycrystals', and one in ten was off by a factor of 2."}, "notes": ["The crystal is taken as perfectly ordered, and any mixing of its elements on one kind of site, as in a solid solution, would usually lower the conductivity, and greatly if their masses differ widely.", "The conductivity is a mean over directions, for the perfect lattice as it is at 0 K, whether or not that survives to this temperature.", "The force constants were fitted to the forces in 44 randomly displaced supercells, with Born charges found by perturbation theory with r²SCAN.", "The strongest bonds set the cubic forces' share, which says little of a loosely held atom.", "The carriers' medians are weighted by the heat that each mode carries, and that of the free path needn't be the product of the other two. These medians follow whichever modes still carry the heat, so more scattering can raise them.", "Branches are counted from the lowest at each wavevector.", "The phonons' mesh has 729 wavevectors, and a listed mode's share of the heat is that of all its equivalent wavevectors together. The modes nearest Γ also stand for the longer waves that the mesh misses, so their shares, and those of the lowest frequencies, depend on the mesh.", "Tunnelling between branches is in the conductivity, and is left out of the shares of the heat and of the medians.", "The grains' walls are taken to scatter every phonon.", "Wavevectors q are in the reciprocal axes of the conventional cell.", "The remaining notes are on the crystal's structure and ground state.", "The gap in r²SCAN is typically 20 to 30% too narrow, by our tests."], "structure": {"origin_choice": 2, "cell": {"a": 10.641}, "sites": [["Zn", "8a", 0.125, 0.125, 0.125], ["In", "16d", 0.5, 0.5, 0.5], ["S", "32e", 0.254, 0.254, 0.254]], "relaxed_in": "r²SCAN", "starting_structure": "a calculated one from the Materials Project"}, "values": {"conductivity_W_per_m_K": 6.4, "isotopically_pure_conductivity_W_per_m_K": 6.4, "conductivity_in_100_nm_grains_W_per_m_K": 3.0, "frequency_below_which_heat_is_carried_in_100_nm_grains_cm-1": {"50%": 54, "90%": 142}, "percent_of_heat_by_the_lowest_three_branches_in_100_nm_grains": 57, "lattice_thermal_diffusivity_mm2_per_s": 3.6, "isochoric_heat_capacity_MJ_per_m3_K": 1.77, "heat_carriers": {"median_free_path_nm": 150, "median_speed_km_per_s": 2.8, "median_lifetime_ps": 50, "percent_of_heat_capacity_that_carries_half_the_heat": 0.36}, "frequency_below_which_heat_is_carried_cm-1": {"50%": 33, "90%": 94}, "percent_of_heat_by_frequency_cm-1": {"0 to 20": 12, "20 to 40": 44, "40 to 60": 21, "60 to 80": 9, "80 to 100": 6, "100 to 120": 3, "over 120": 5}, "percent_of_heat_by_branch": {"1": 25, "2": 29, "3": 22, "4": 1, "5": 2, "6": 6, "7 to 42": 14}, "modes_that_carry_the_most_heat": [{"branch": 3, "at": "q = (1/9, 1/9, 1/9)", "equivalent_wavevectors": 8, "frequency_cm-1": 33, "speed_km_per_s": 5.4, "lifetime_ps": 97, "percent_of_heat": 12.8}, {"branch": 1, "at": "q = (2/9, 0, 0)", "equivalent_wavevectors": 6, "frequency_cm-1": 21, "speed_km_per_s": 3.0, "lifetime_ps": 180, "percent_of_heat": 5.0}, {"branch": 2, "at": "q = (2/9, 0, 0)", "equivalent_wavevectors": 6, "frequency_cm-1": 21, "speed_km_per_s": 3.0, "lifetime_ps": 180, "percent_of_heat": 5.0}, {"branch": 1, "at": "q = (1/9, 1/9, 1/9)", "equivalent_wavevectors": 8, "frequency_cm-1": 14, "speed_km_per_s": 2.3, "lifetime_ps": 200, "percent_of_heat": 5.0}, {"branch": 2, "at": "q = (1/9, 1/9, 1/9)", "equivalent_wavevectors": 8, "frequency_cm-1": 14, "speed_km_per_s": 2.3, "lifetime_ps": 200, "percent_of_heat": 5.0}, {"branch": 2, "at": "q = (2/9, 2/9, 0)", "equivalent_wavevectors": 12, "frequency_cm-1": 30, "speed_km_per_s": 2.9, "lifetime_ps": 100, "percent_of_heat": 4.6}, {"branch": 1, "at": "q = (1/3, 1/9, 1/9)", "equivalent_wavevectors": 24, "frequency_cm-1": 29, "speed_km_per_s": 2.8, "lifetime_ps": 53, "percent_of_heat": 4.0}, {"branch": 2, "at": "q = (1/3, 1/9, 1/9)", "equivalent_wavevectors": 24, "frequency_cm-1": 32, "speed_km_per_s": 2.5, "lifetime_ps": 64, "percent_of_heat": 4.0}], "heat_capacity_weighted_anharmonic_linewidth_percent_of_frequency": 2.6, "cubic_forces_at_classical_thermal_displacements_percent_of_harmonic": 18, "four_phonon_percent_of_heat_carrying_phonons_scattering": 9, "tunnelling_percent_of_conductivity": 6}, "ground_state": {"method": "r²SCAN", "program": "dft", "energy_above_hull_meV_per_atom": 0, "magnetic_order": "none"}, "notes_on_the_results": {"notes": ["The conductivity would be 10% higher without four-phonon scattering, and unchanged in the relaxation-time approximation.", "Our own correction for the longest sound waves, which phono3py's mesh samples poorly, gives 17% of the conductivity.", "Tunnelling isn't calculated again for the mean values without four-phonon scattering, with one isotope of each element and in grains, but is held at 0.36 W/(m K).", "By the fitted force constants, the lowest optical mode at Γ is 53 cm⁻¹, with 87% of its kinetic energy on In and 13% on S; and the lowest mode of the waves that double the cell, at L, is 48 cm⁻¹, moving the atoms mostly across the wavevector, with 69% of its kinetic energy on In and 23% on S.", "A separate calculation of its harmonic spectrum, by frozen waves, found no imaginary mode at its own wavevectors."]}, "run_times": {"this_property": ["Drawing of randomly displaced supercells: 1 s on 4 vCPUs (Intel Xeon).", "r²SCAN single point, 48 runs: from 7 s (42 atoms, 9 k-points) to 35 s (70 atoms, 2×2×2 k-mesh) on 16 vCPUs (AMD EPYC), summing to 13 min.", "r²SCAN DFPT permittivity and Born charges with their ground state (14 atoms, 4×4×4 k-mesh, further k-points of its own for the field's response): 14 s on 16 vCPUs (AMD EPYC).", "phono3py and FourPhonon, phonon Boltzmann transport with three-phonon scattering and randomly sampled four-phonon processes, after a fit of force constants to given forces (14 atoms, 729 three-phonon q-points): 90 s on 16 vCPUs (AMD EPYC).", "Together these used 3.9 vCPU-hours."]}}